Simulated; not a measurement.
{"property": "binding of a point defect to a dislocation", "host": "AlAs", "host_structure": "zinc-blende", "dislocation": "perfect 60° dislocation", "burgers_vector": "1/2⟨110⟩, 4.02 Å long", "line": "⟨110⟩", "glide_plane": "{111}", "core": "As core", "form": "glide set, with a 5/7 ring and a single period (rings as seen along the line)", "defect": "Se in place of As", "series": ["Substitutes for As, and its vacancy, at the perfect 60° dislocation (As core) in AlAs, by defect", "Se in place of As at the dislocations of AlAs, by dislocation"], "definition": "The defect's energy in the perfect crystal less that at its best place found at the core, each over the same cell without it, so that a positive value means attraction. The defect is defined by the atoms added and removed, and may take any shape. The main value has the Fermi level at the middle of each method's own gap, and on each side the charge that HSE06 makes stable there, among those found. The cores' own bands keep their filling.", "cell": "A periodic cell of 576 atoms, 16.1 Å long along the line, has two straight dislocations of opposite sign. Each lies 20 Å from the nearest other, and the cell was strained to cancel its mean stress, except along the line. They were begun undissociated, and the cell is too small for widely split partials. The two cores are chemically unlike, and can carry opposite charges, which shifts each one's electrostatic potential. One dislocation takes the defect.", "method": "Plane-wave PAW DFT in our DFT code, at 0 K, with no vibrations or spin–orbit coupling. Every run has a cutoff of 330 eV (the middle of its fade, and below the program's default for many elements), with our DFT code's larger frozen core for As, and Gaussian smearing of 0.01 eV. r²SCAN relaxed the structures, at its own lattice. The values in HSE06 and a dielectric-dependent r²SCAN hybrid (12.1% exact exchange, which is 1/ε∞ in r²SCAN) are single points on those. Each supercell's energy follows our DFT code's search for lower electronic states, magnetic ones included. The reference is a perfect supercell of 576 atoms with the same length along the line. Forces are under 0.02 eV/Å, at the k-point (¼, ¼, ¼). Charged cells have Kumagai and Oba's correction, with r²SCAN's static permittivity (a mean of 10.3), and the two cells are aligned by the potential at the atoms farthest from the cores. A charge counts only where our own test finds its carriers bound to the defect, and not spread through the cell or along a core. A carrier that only a hybrid's own relaxation would trap is missed.", "search": "At the core the learned potential PET-MAD made 57 relaxations, from unlike sites and from random leaps. At each charge of the main search another learned potential relaxed 37 starts. DFT relaxed 21 structures: the lowest of those and some sites picked for their strain or bonding, and at other charges its own lowest and some with a bond opened. The perfect crystal was searched likewise, with 5 in DFT.", "known_errors": "This kind of calculation missed its small check against measurements. In Si, r²SCAN binds neutral O 44% and neutral B 90% more strongly than measured, and neutral Au 53% more weakly, though measurements average over sites. A weaker check of sites, mostly against images of nitride alloys, passed with 9 of 10: in eight cases in GaN, AlN and diamond (four from one experiment) r²SCAN puts the solute on the observed side of the core, as its size alone would, and in GaN it picks the dislocation that gathers more Al, but not the one that gathers more Mg. Binding energies in other hosts, and the charge levels, are unchecked. In 15 repeats, a cell with 1.8 times the atoms changed r²SCAN's binding by 0.025 eV (3%) on average, and by up to 0.08 eV (20%) for a charged dopant in GaAs. In 5, a longer line changed it by 0.016 eV (1%) on average. In 29 random cases, two searches from different seeds, one twice as wide and neither with exchanges of atoms, gave main values within 0.05 eV in 25. For a vacancy and an interstitial in SiC they differed by 0.6 and 0.7 eV (19 and 66%). In 6 cases the energy at some charge differed by over 0.1 eV, so the other charges and the levels are less sure. On 67 bindings in 14 semiconductors, r²SCAN in VASP differed by 0.024 eV (2%) on average, and at most by 0.18 eV (43%), for Cu in InP. That leaves out five in which VASP ended in another spin state, and those in which it gave no value. In 58 tests of r²SCAN, PBEsol and RPBE on small cells, these settings gave forces within 0.5% of those at 600 eV with the default cores.", "doubts": ["A charged defect's binding here includes the electrostatic potential of a charged line, which depends on the distance to the other core, and in a real crystal on its screening."], "charge": {"at_the_core": 1, "in_the_perfect_crystal": 1}, "binding_energy_eV": {"r²SCAN": 0.64, "HSE06": 0.6, "dielectric-dependent r²SCAN hybrid": 0.67}, "agreement": "All find attraction. They span 0.07 eV, or 11% of their mean size.", "by_charge": {"+2": {"r²SCAN at the core": "3 Al at 2.45–2.46 Å, 1.0 μB, but not stable while the clean core is neutral, so the core itself may hold these carriers", "r²SCAN in the perfect crystal": "not calculated"}, "+1": {"r²SCAN at the core": "3 Al at 2.44–2.46 Å, 0.0 μB", "r²SCAN in the perfect crystal": "4 Al at 2.56 Å, 0.0 μB", "binding_eV": {"r²SCAN": 0.64, "HSE06": 0.6}}, "0": {"r²SCAN at the core": "3 Al at 2.38–2.42 Å, 1.0 μB", "r²SCAN in the perfect crystal": "leaves electrons in a band"}, "−1": {"r²SCAN at the core": "3 Al at 2.35–2.41 Å, 0.0 μB", "r²SCAN in the perfect crystal": "3 Al at 2.47 Å, 0.0 μB, and metastable, as freeing carriers to a band gains 0.50 eV"}, "−3": {"r²SCAN at the core": "changes the other dislocation's bonds, probably by passing carriers to it", "r²SCAN in the perfect crystal": "not calculated"}}, "charge_levels": {"about": "Transitions between the charges that count, in eV above the perfect crystal's valence edge, so with no shallow, hydrogen-like ones. HSE06 has only the charges that r²SCAN makes stable, or nearly so, in or near its gap, at the core or in the crystal. The core's are given only within the window in which the clean core stays neutral, as judged by the clean array's bands and by opening or forming a bond to trap two carriers, with like trials of one. Here it's narrowed by a deeper trap, which separate runs found by relaxing a guest's charged form without the guest.", "r²SCAN": {"crystal's_gap": 1.81, "in_the_perfect_crystal": "none found", "window": [0.59, 1.35], "at_the_core": {"+1/−1": 1.27}, "binding_eV_with_the_Fermi_level_at_the_window's_ends": [0.64, 0.81]}, "HSE06": {"crystal's_gap": 2.09, "in_the_perfect_crystal": "none found", "window": [0.83, 1.65], "at_the_core": {"+1/−1": 1.5}, "binding_eV_with_the_Fermi_level_at_the_window's_ends": [0.6, 0.91]}}, "by_place": {"about": "r²SCAN's binding at each unlike place that it relaxed, with the charge +1 there and in the perfect crystal.", "columns": ["x from the core's middle (Å)", "y", "the clean site's volume (% over the crystal's)", "nearest atoms", "binding (eV)"], "rows": [[-4.8, -0.1, -0.5, "3 Al at 2.44–2.46 Å", 0.64], [4.1, -0.2, -1.8, "3 Al at 2.43–2.47 Å", 0.59], [-0.9, -3.6, -7.6, "4 Al at 2.45–2.56 Å", 0.43], [0.8, -0.3, 8.5, "2 Al + 1 As at 2.44–2.49 Å", 0.42], [-1.3, -0.3, -4.3, "3 Al + 1 As at 2.47–2.58 Å", -0.03], [10.3, 9.9, 0.0, "4 Al at 2.55–2.57 Å", -0.03, "between the dislocations"], [-1.3, -0.3, -4.3, "3 Al + 1 As at 2.47–2.60 Å", -0.45]]}, "structures_in_r²SCAN": {"about": "Of the main states. Atoms are given in Å from the guest, with z along the line, and at the core y normal to {111}. The crystal's nearest neighbours are 2.46 Å apart. A Löwdin charge depends on its basis, and suits only a comparison of the two places.", "clean_core": {"period_ang": 4.02, "in_8.03_ang_of_line": {"rings_of_3_4_5_or_7_atoms": {"5": 2, "7": 6}, "atoms_without_their_four_usual_neighbours": {"As bonded to 2 Al and 1 As": 2, "As bonded to 3 Al and 1 As": 2}}, "shortest_and_longest_bonds_ang": {"Al–As": [2.38, 2.6], "As–As": [2.46, 2.46]}, "least_and_greatest_bond_angle_deg": [81, 135]}, "at_the_core": {"ang_from_the_core's_middle": 4.8, "side": "level with its middle", "clean_site's_Voronoi_volume_percent_over_the_crystal's": -0.5, "clean_site's_neighbours": {"Al": 4}, "electron's_potential_energy_at_the_clean_site_over_the_far_atoms'_eV": 0.11, "nearest_atoms": "3 Al at 2.44–2.46 Å", "ang_off_its_site": 0.19, "host_atoms_that_moved_over_0.3_bonds": 1, "Lowdin_charge_e": -0.23, "moment_added_to_the_cell_muB": 0.0, "charge_correction_eV": 0.07, "atoms": ["Se 0.00 0.00 0.00", "Al -1.02 0.97 -2.00", "Al -0.58 -2.38 -0.16", "Al -0.99 0.97 2.04", "As 0.49 -3.20 1.82", "As 3.20 -0.17 -1.93", "Al 3.65 1.06 0.11", "As -0.36 3.38 -1.91", "As -3.36 0.14 2.01", "As 0.46 -3.23 -2.18", "As -3.38 0.14 -2.01", "As -0.35 3.39 2.04", "As 0.09 0.11 -3.98", "As 0.12 0.12 4.03", "As 3.43 -0.16 2.14", "Al 2.81 -2.53 1.75", "As -2.88 -3.17 -0.12", "Al 2.77 -2.56 -2.25"]}, "in_the_perfect_crystal": {"nearest_atoms": "4 Al at 2.56 Å", "ang_off_its_site": 0.0, "host_atoms_that_moved_over_0.3_bonds": 0, "Lowdin_charge_e": -0.15, "moment_added_to_the_cell_muB": 0.0, "charge_correction_eV": 0.08, "atoms": ["Se 0.00 0.00 0.00", "Al 2.41 0.85 0.00", "Al -1.20 0.85 2.09", "Al -1.21 0.85 -2.09", "Al 0.00 -2.56 0.00", "As -1.15 3.29 -2.00", "As -3.48 -0.01 2.00", "As -1.15 3.29 2.00", "As -3.48 -0.01 -2.00", "As 3.47 -0.01 2.02", "As 3.47 -0.01 -2.02", "As 1.16 -3.27 -2.02", "As 2.31 3.29 0.00", "As -2.33 -3.27 0.00", "As 1.17 -3.27 2.02", "As 0.01 -0.01 -4.02", "As 0.01 -0.01 4.02"]}}, "run_times": ["r²SCAN relaxation of the host alone in the dipole's cell, with a search for lower electronic states, in our DFT code (576 atoms): 31 s on one H100.", "a search of a defect's sites and shapes, with the learned potential PET-MAD, 2 runs (576 atoms): 167 to 256 s each on 16 vCPUs (AMD EPYC, AMD EPYC 9755).", "r²SCAN relaxation of the defect in the dipole's cell, with a search for lower electronic states, in our DFT code, 21 runs (576 atoms): 33 to 190 s each on one H100.", "relaxations with a learned potential, and not DFT, 8 runs (576 atoms): 2 to 8 s each on one shared H100.", "r²SCAN relaxation of the host after the guest has left, in the dipole's cell, with a search for lower electronic states, in our DFT code, 5 runs (576 atoms): 33 to 41 s each on one H100.", "HSE06 single point of the defect in the dipole's cell, with a search for lower electronic states, in our DFT code, 3 runs (576 atoms): 56 to 60 s each on one H100.", "HSE06 single point of the host alone in the dipole's cell, with a search for lower electronic states, in our DFT code (576 atoms): 49 s on one H100.", "r²SCAN relaxation of carriers that the clean core traps, in the dipole's cell, with a search for lower electronic states, in our DFT code, 8 runs (576 atoms): 31 to 216 s each on one H100.", "HSE06 single point of carriers that the clean core traps, in the dipole's cell, with a search for lower electronic states, in our DFT code, 2 runs (576 atoms): 49 to 68 s each on one H100.", "dielectric-dependent r²SCAN hybrid single point of the defect in the dipole's cell, with a search for lower electronic states, in our DFT code (576 atoms): 81 s on one H100.", "dielectric-dependent r²SCAN hybrid single point of the host alone in the dipole's cell, with a search for lower electronic states, in our DFT code (576 atoms): 70 s on one H100.", "r²SCAN relaxation of the host alone in the perfect supercell, with a search for lower electronic states, in our DFT code (576 atoms): 24 s on one H100.", "r²SCAN relaxation of the defect in the perfect supercell, with a search for lower electronic states, in our DFT code, 5 runs (576 atoms): 31 to 80 s each on one H100.", "HSE06 single point of the defect in the perfect supercell, with a search for lower electronic states, in our DFT code, 2 runs (576 atoms): 56 to 58 s each on one H100.", "HSE06 single point of the host alone in the perfect supercell, with a search for lower electronic states, in our DFT code (576 atoms): 50 s on one H100.", "dielectric-dependent r²SCAN hybrid single point of the defect in the perfect supercell, with a search for lower electronic states, in our DFT code (576 atoms): 74 s on one H100.", "dielectric-dependent r²SCAN hybrid single point of the host alone in the perfect supercell, with a search for lower electronic states, in our DFT code (576 atoms): 72 s on one H100."]}